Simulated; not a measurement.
{"formula": "K2AcNp3O12", "space_group": "R-3m", "property": "relaxed structure and formation energy", "method": {"name": "r²SCAN", "program": "dft", "known_error": "On compounds of Pa to Cm in our tests, with or without rVV10, it missed over 50 measured formation enthalpies by 0.07 to 0.08 eV per atom and 147 volumes by 2.2% on average."}, "notes": ["A learned potential took the relaxation's first steps, and DFT finished it. No distortion of lower symmetry was looked for, except any that an order of spins or orbitals brings, so the crystal may be unstable against one.", "The values with spin–orbit coupling rest on a further run, with no atom moved and the spins started along c. All the others leave it out. With Pa to Cm we haven't tested the coupling's effect on the formation energy against measurement, and it can differ much between functionals and between programs.", "The hull is built from a list of measured and predicted phases of these elements, in the same method. Most of those were relaxed by a learned potential and then loosely by DFT, which in a few left the potential's cell as it was.", "In our tests the cohesive energies of Th to Cm missed by up to 1 eV per atom.", "The states at the Fermi level are averaged over about 0.1 eV.", "A label such as O1 counts that element's sites, in the structure's order.", "The formation energy is relative to bcc K, fcc Ac, α-Np and O₂ molecules.", "Our list of phases has no other structure of this formula, so none was compared.", "A partly filled 5f shell has several states in r²SCAN, and a calculation can end in one that is up to 0.1 eV per atom above the lowest, with another gap and another ranking of the magnetic orders.", "The moments on neptunium are the spins alone, without the orbital moment, which opposes the spin and is usually as large or larger. The real moments on neptunium, and their order, may be quite different, or they may vanish.", "Actinium and neptunium have no stable isotopes, so this crystal is radioactive.", "r²SCAN can give a metal moments that are too large, or that the real one lacks, and can choose the wrong order."], "caution": "Some of these results are doubtful; see the notes after them.", "values": {"formation_energy_eV_per_atom": -2.928, "energy_above_hull_meV_per_atom": 41, "cohesive_energy_eV_per_atom": 5.84, "band_gap_eV": 0.0, "states_at_fermi_level_per_eV_per_atom": 0.79, "unenhanced_sommerfeld_coefficient_mJ_per_K2_per_mol_of_atoms": 1.87, "density_g_per_cm3": 6.44, "volume_Å3_per_atom": 17.32, "magnetic_order": "ferromagnetic", "kind_of_order_is_decided_in_this_method": false, "net_moment_μB_per_formula_unit": 2.0, "formation_energy_with_spin_orbit_eV_per_atom": -2.975, "band_gap_with_spin_orbit_eV": 0.0, "states_at_fermi_level_with_spin_orbit_per_eV_per_atom": 0.71, "dimensions_of_bonding": 3, "is_polar": false, "nearest_neighbours_Å": {"Np–O": 1.85, "K–O": 2.68, "Ac–O": 2.8}, "neighbours": {"K": "6 O (3 at 2.68 and 3 at 3.32 Å) [3 more O at 3.83 Å]", "Ac": "12 O (6 at 2.80 and 6 at 2.81 Å) [distorted AcO₁₂ icosahedron]", "Np": "6 O (2 at 1.85 and 4 at 2.15 Å, the nearest two 180° apart) [NpO₆ octahedron, uneven bonds, angles 84 to 96°]", "O1": "2 Np at 2.15 Å (142° apart), 1 Ac at 2.81 Å and 1 K at 3.32 Å", "O2": "1 Np at 1.85 Å, 1 K at 2.68 Å and 1 Ac at 2.80 Å"}, "shortest_distances_of_other_pairs_Å": {"Ac–Np": 3.6, "K–K": 3.79}, "lowest_mixture_of_other_formulas": [{"formula": "K2Np2O7", "space_group": "Imma", "share_of_atoms": 0.611, "formation_energy_eV_per_atom": -2.895, "structure_is_from": "Alexandria"}, {"formula": "AcNpO5", "space_group": "Immm", "share_of_atoms": 0.389, "formation_energy_eV_per_atom": -3.088, "structure_is_from": "Alexandria"}], "energy_above_that_mixture_meV_per_atom": 41}, "structure": {"cell": {"a": 8.106, "c": 16.437}, "sites": [["K", "6c", 0, 0, 0.3846], ["Ac", "3a", 0, 0, 0], ["Np", "9d", 0.5, 0, 0.5], ["O", "18h", 0.1196, 0.8804, 0.137], ["O", "18h", 0.1444, 0.8556, 0.7221]], "relaxed_in": "r²SCAN", "before_relaxation": {"source": "a calculated one from the Alexandria database", "space_group": "R-3m", "cell": {"a": 8.179, "c": 16.682}, "sites": [["K", "6c", 0, 0, 0.3805], ["Ac", "3a", 0, 0, 0], ["Np", "9d", 0.5, 0, 0.5], ["O", "18h", 0.1193, 0.8807, 0.1422], ["O", "18h", 0.1497, 0.8503, 0.7208]]}}, "notes_on_the_results": {"notes": ["Through its 12 O, Ac shares faces with 6 Np. Through its 6 O, Np shares faces with 2 Ac, and corners with 4 Np (Np–O–Np 142°). That count leaves out K.", "The magnetic order is undecided, since the lowest states are too close to rank with confidence.", "Any gap is under 0.05 eV. Its Fermi level lies about 0.1 eV above a gap of about 0.7 eV, with 2 electrons between them for every 18 atoms, and less than 0.1 eV below a gap of about 1.2 eV, with 1 hole between them for every 18 atoms. r²SCAN puts the filled 5f levels of neptunium too high and the empty ones too low, which can close a gap, and then makes its magnetic order unreliable. Such salts are usually insulators, so the real crystal may well have a gap."]}, "run_times": {"relaxation_and_ground_state": ["The learned potential PET-OMat, first guess at the structure, which DFT may not use (18 atoms): 11 s on 4 vCPUs (Intel Xeon).", "r²SCAN single point, 4 runs (18 atoms): from 33 s (80 k-points, light settings) to 84 s (98 k-points, spin-polarised, light settings) on 4 vCPUs (Intel Xeon), summing to 4.3 min.", "r²SCAN single point, 13 runs (spin-polarised): from 25 s (36 atoms, 49 k-points, light settings) to 5.6 min (36 atoms, 40 k-points, light settings) on 16 vCPUs, summing to 25 min.", "r²SCAN relaxation (18 atoms, 5×5×5 k-mesh, spin-polarised, 8 steps): 2.3 min on 16 vCPUs (Intel Xeon).", "r²SCAN single point with band energies, 2 runs (18 atoms, 400 k-points, spin-polarised): 78 s (bands at 13 k-points) and 1.8 min (bands at 91 k-points) on 16 vCPUs (Intel Xeon).", "r²SCAN single point with density of states (18 atoms, 4×4×4 k-mesh, 8×8×8 k-mesh for the density of states, spin-polarised): 16 s on 16 vCPUs (AMD EPYC).", "r²SCAN+SOC single point with density of states (18 atoms, 4×4×4 k-mesh, 8×8×8 k-mesh for the density of states): 4.4 min on 16 vCPUs (Intel Xeon).", "Together these used 9.5 vCPU-hours."]}}